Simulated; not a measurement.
{"formula": "Ir2PdZn4", "space_group": "I4/mmm", "property": "orbital make-up of the electronic states", "method": {"name": "r²SCAN, with Löwdin's projections of the states", "program": "our DFT code", "known_error": "In our tests on 61 crystals, our DFT code and VASP agreed within 0.05 eV on a centre and 1 point on a share nine times in ten, but another choice of orbitals often changes a share by 10 to 60% of itself, and typically moves a centre by 0.1 eV, or by 0.3 for an early metal's d and 0.7 for a metal's p."}, "notes": ["Our DFT code projects the states on free atoms' orbitals, made orthogonal by Löwdin's method, and our own script averages over energy, so counts and shares are approximate.", "A shell's centre is the mean energy of the middle 80% of its filled states, over all its element's atoms, and its marks are the means around their 10% and 90% points. Its count includes its share of the bonds, so a formally empty shell has one too.", "In our tests against measurement (in arXiv:1505.05245 and arXiv:2007.11150), r²SCAN put the d states of Zn and Cd 1.6 to 3.2 eV too high.", "Energies are from the Fermi level, and states are counted down to −12 eV, or −17 for Zn 3d. A shell may have gaps between its marks, so its centre is a mean and needn't be a level. Weight in a distant band can pull a mark far out, and the centre too.", "Densities of states are of both spins, and are converged to about 5%, except beside narrow peaks and in dips. Those at the Fermi level are averaged over about 0.1 eV, so beside a steep edge they take in its tail.", "These states are calculated without spin–orbit coupling, which would split Ir 5d."], "caution": "Some of these results are doubtful; see the notes after them.", "structure": {"cell": {"a": 5.955, "c": 5.924}, "sites": [["Ir", "4c", 0, 0.5, 0], ["Pd", "2a", 0, 0, 0], ["Zn", "8f", 0.25, 0.25, 0.25]], "relaxed_in": "r²SCAN", "starting_structure": "a calculated one from the Alexandria database"}, "values": {"filled_shells": {"Ir 5d": {"electrons_per_atom": 8.6, "centre_eV": -2.48, "lower_mark_eV": -5.6, "upper_mark_eV": -0.9}, "Pd 4d": {"electrons_per_atom": 9.6, "centre_eV": -3.39, "lower_mark_eV": -5.8, "upper_mark_eV": -1.6}, "Zn 3d": {"electrons_per_atom": 10.0, "centre_eV": -7.16, "lower_mark_eV": -7.6, "upper_mark_eV": -6.3}}, "states_at_the_fermi_level_per_eV_per_atom": 0.18, "mean_states_per_eV_per_atom_in_ranges_from_the_fermi_level": {"−1.5 to 0 eV": 0.59, "−0.3 to 0 eV": 0.16, "0 to 0.3 eV": 0.25, "0 to 1.5 eV": 0.26}, "shares_at_the_fermi_level_percent": {"Ir 5d": 44, "Pd 4d": 8, "Zn 3d": 3, "the rest": 45}, "states_at_the_fermi_level_per_eV_per_atom_of_its_element": {"Ir 5d": 0.28, "Pd 4d": 0.097, "Zn 3d": 0.009}}, "ground_state": {"method": "r²SCAN", "program": "our DFT code", "energy_above_hull_meV_per_atom": 25, "magnetic_order": "none"}, "notes_on_the_results": {"notes": ["Within 1.5 eV of the Fermi level the density of states, per eV and atom and averaged over about 0.1 eV, is highest (1.24) at the lower end of that range. Within 1.5 eV of the Fermi level it is lowest (0.16) at −0.10 eV.", "The rest of the states lies in shells that aren't named, such as most elements' outer s, or in no orbital, as between the atoms. At the Fermi level it is so large that the named shells are a poor description. Most metals' empty p shells aren't projected on, so their neighbours' counts and shares take in part of that weight."]}, "run_times": {"this_property": ["Our DFT code, r²SCAN single point with density of states (7 atoms, 9×9×9 k-mesh, 16×16×16 k-mesh for the density of states): 13 s on 16 vCPUs (AMD EPYC)."]}}